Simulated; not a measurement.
{"formula": "CsYMo2O8", "space_group": "P2/c", "property": "Seebeck coefficient against doping and temperature", "of": {"carriers": "electrons"}, "method": {"name": "Boltzmann equation at a constant relaxation time, on r²SCAN's bands with spin–orbit coupling", "program": "The DFT code and BoltzTraP2 26.3.1", "known_error": "In our only tests with gaps over 1 eV in r²SCAN, on three oxides and TiCoSb, whose gaps reach 2.2 eV, it fell short of all 14 measured coefficients, typically by a third. Our checks add no k-points between the lines that a note describes, so a value can occasionally be off by several times what they show, above all where many bands cross near an edge, as in a supercell."}, "notes": ["Each mass is that of one parabolic band with as many electrons and the same conductivity or Seebeck coefficient.", "The values without an axis are for grains of all orientations side by side. In so low a symmetry the axes are the conductivity's principal ones, which are found anew at each doping and temperature.", "While one sign of carrier conducts, the coefficient depends on how the relaxation time changes with energy, and not on its length. The second set of values has scattering in proportion to the density of states, which in doped crystals missed measurements by more, nearly always falling short, and sometimes had the wrong sign.", "Doping only moves the Fermi level in the static crystal's bands, which is crude at 10²¹ per cm³. Phonon drag and polarons are left out, and whether the crystal can be so doped or so heated isn't calculated.", "The remaining notes are on the crystal's structure and ground state.", "In a wide-gap oxide of Ti, V, Nb, Ta, Mo or W, the gap in r²SCAN is typically 0 to 15% below the measured edge of absorption, by our tests."], "caution": "Some of these results are doubtful; see the notes after them.", "structure": {"cell": {"a": 9.654, "b": 5.036, "c": 8.002, "beta": 93.01}, "sites": [["Cs", "2e", 0, 0.0602, 0.25], ["Y", "2f", 0.5, -0.0013, 0.25], ["Mo", "4g", 0.3064, 0.4783, 0.4874], ["O", "4g", 0.1421, 0.3883, 0.9746], ["O", "4g", 0.3161, 0.26, 0.3137], ["O", "4g", 0.3157, 0.2632, 0.6637], ["O", "4g", 0.434, 0.2503, 0.9959]], "relaxed_in": "r²SCAN", "starting_structure": "a calculated one from the Materials Project"}, "values": {"net_doping_per_cm3": [1e+18, 1e+19, 1e+20, 1e+21], "seebeck_coefficient_microvolt_per_K": {"300 K": [-654, -456, -262, -104], "600 K": [-750, -552, -355, -168], "900 K": [-802, -603, -405, -212]}, "seebeck_coefficient_with_scattering_by_density_of_states_microvolt_per_K": {"300 K": [-604, -406, -211, -24], "600 K": [-685, -487, -289, -96], "900 K": [-739, -540, -342, -147]}, "seebeck_coefficient_by_axis_microvolt_per_K": {"best conducting": {"300 K": [-652, -462, -267, -107], "600 K": [-754, -555, -358, -170], "900 K": [-803, -605, -407, -213]}, "second": {"300 K": [-660, -454, -260, -99], "600 K": [-744, -546, -349, -161], "900 K": [-794, -596, -398, -204]}, "third": {"300 K": [-609, -412, -221, -113], "600 K": [-776, -578, -384, -220], "900 K": [-848, -649, -452, -263]}}, "conductivity_over_relaxation_time_1e18_per_ohm_m_s": {"300 K": [0.0084, 0.083, 0.82, 6.4], "600 K": [0.0052, 0.052, 0.51, 4.2], "900 K": [0.0034, 0.034, 0.34, 3.0]}, "conductivity_over_relaxation_time_by_axis_1e18_per_ohm_m_s": {"best conducting": {"300 K": [0.012, 0.12, 1.2, 9.5], "600 K": [0.0077, 0.077, 0.75, 6.4], "900 K": [0.0051, 0.051, 0.51, 4.5]}, "second": {"300 K": [0.012, 0.12, 1.2, 8.9], "600 K": [0.0072, 0.071, 0.7, 5.8], "900 K": [0.0046, 0.046, 0.45, 4.0]}, "third": {"300 K": [0.0012, 0.012, 0.11, 0.59], "600 K": [0.00067, 0.0067, 0.065, 0.56], "900 K": [0.00053, 0.0053, 0.052, 0.49]}}, "fermi_level_above_the_conduction_band_bottom_eV": {"300 K": [-0.14, -0.08, -0.01, 0.08], "600 K": [-0.34, -0.22, -0.1, 0.03], "900 K": [-0.57, -0.4, -0.22, -0.03]}, "conductivity_mass_in_electron_masses": {"300 K": [3.4, 3.4, 3.5, 4.4], "600 K": [5.4, 5.5, 5.6, 6.6], "900 K": [8.3, 8.3, 8.4, 9.4]}, "seebeck_mass_in_electron_masses": {"300 K": [3.5, 3.5, 3.5, 3.8], "600 K": [3.7, 3.7, 3.7, 3.6], "900 K": [3.6, 3.6, 3.6, 3.5]}, "highest_power_factor_over_relaxation_time_1e10_W_per_m_K2_s": {"300 K": 7.5, "600 K": 12, "900 K": 13}, "doping_at_that_power_factor_per_cm3": {"300 K": 5e+20, "600 K": 8e+20, "900 K": 1e+21}, "seebeck_coefficient_at_that_power_factor_microvolt_per_K": {"300 K": -146, "600 K": -183, "900 K": -212}, "gap_of_these_bands_eV": 3.94}, "ground_state": {"method": "r²SCAN", "program": "dft", "energy_above_hull_meV_per_atom": 0, "magnetic_order": "none"}, "notes_on_the_results": {"notes": ["The bands have a gap of 3.94 eV, against a gap of 3.94 eV without spin–orbit coupling.", "Within 0.3 eV of their bottom, the conduction bands have minima at the zone-boundary point k = (0.5, 0, 0) (one valley), at a point near k = (0.19, 0.42, −0.25) (2 valleys, 0.10 eV higher), at the zone-boundary point k = (0, 0.5, 0.5) (one valley, 0.14 eV higher), at Γ (one valley, 0.17 eV higher) and further off at other points. Here k is in the reciprocal axes of the conventional cell. Valleys with a barrier of under 15 meV between them count as one. Where two bands cross, the interpolation can make the crossing look like a valley.", "The sums count the calculated bands' states within 1.2 eV of the band edges, with BoltzTraP2's limit on the Fermi function's argument (fd._FD_XMAX) set to 60. For the second set, our script finds the mean squared velocity at each energy in bins of 0.005 meV, on up to eight randomly shifted k-meshes.", "BoltzTraP2 interpolated the bands from 265 k-points that symmetry leaves distinct, and misses further points near the edges by about 2 meV. The crystal's lattice planes lie up to 9.6 Å apart, so each k-point near a band edge was put on a line of 12 across the zone, at right angles to those planes. As a check, the sums were repeated with lines of half as many, and with a Fourier series that is smoother from one line to the next, each time with other random shifts. That changes the given tables of Seebeck coefficients and conductivities by 3% or less, with a coefficient's size taken as at least 86 μV/K and at most 500.", "The highest power factor is sought among the dopings of 10¹⁷ to 10²¹ per cm³ that give the coefficient the carriers' own sign, and leave the Fermi level within 0.5 eV of the gap. At 900 K it is still rising at one of those limits."]}, "run_times": {"this_property": ["r²SCAN+SOC single point with band energies, 2 runs (24 atoms, 24 k-points): 39 s (bands at 33 k-points) and 1.7 min (bands at 105 k-points) on 16 vCPUs (Intel Xeon).", "r²SCAN+SOC single point with band energies (24 atoms, 24 k-points, bands at 161 k-points): 2.2 min on 16 vCPUs (Intel Xeon).", "BoltzTraP2, band interpolation and Boltzmann transport, 3 runs (24 atoms, 24 bands): from 28 s (265 irreducible k-points) to 31 s (136 irreducible k-points) on 4 vCPUs (AMD EPYC), summing to 89 s.", "BoltzTraP2, band interpolation and search for valleys (24 atoms, 24 bands, 110 irreducible k-points): 2 s on 4 vCPUs (AMD EPYC).", "Together these used 79 vCPU-minutes."]}}